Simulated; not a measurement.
{"formula": "RbHg2S2Br", "space_group": "P2_1/m", "property": "electric field gradients and quadrupole couplings", "method": {"name": "r²SCAN+rVV10", "program": "dft", "known_error": "These runs use's own PAW data, which differ from the ground state's."}, "notes": ["The gradients are for atoms at rest. Vzz is the tensor's principal value of largest size. A coupling is the size of eQVzz/h, for the isotope's tabulated quadrupole moment Q (Stone, IAEA, INDC(NDS)-0833, 2021). A site's number counts its element's sites in the structure's order.", "Spin–orbit coupling is left out, which can move the gradients at and beside Hg. In our tests it moved some heavy elements' by next to nothing, and Bi's in Bi₂Se₃ by over half.", "We haven't compared a gradient at Hg with measurement, so the known error doesn't cover it.", "The remaining notes are on the crystal's structure and ground state.", "The gap in r²SCAN+rVV10 is typically 20 to 30% too narrow, by our tests."], "values": {"sites": {"Rb": {"Vzz_1e21_V_per_m2": 2.05, "asymmetry": 0.28, "isotope": "87Rb", "quadrupole_coupling_size_MHz": 6.63, "highest_NQR_line_MHz": 3.35}, "Hg": {"Vzz_1e21_V_per_m2": -70.1, "asymmetry": 0.16, "Vzz_axis": "towards a neighbouring S", "isotope": "201Hg", "quadrupole_coupling_size_MHz": 656, "highest_NQR_line_MHz": 329}, "S1": {"Vzz_1e21_V_per_m2": -17.1, "asymmetry": 0.2, "isotope": "33S", "quadrupole_coupling_size_MHz": 28.7, "highest_NQR_line_MHz": 14.4}, "S2": {"Vzz_1e21_V_per_m2": -17.4, "asymmetry": 0.19, "isotope": "33S", "quadrupole_coupling_size_MHz": 29.3, "highest_NQR_line_MHz": 14.7}, "Br": {"Vzz_1e21_V_per_m2": -3.48, "asymmetry": 0.76, "isotope": "79Br", "quadrupole_coupling_size_MHz": 26.0, "highest_NQR_line_MHz": 14.2}}}, "structure": {"cell": {"a": 6.695, "b": 6.774, "c": 9.334, "beta": 108.94}, "sites": [["Rb", "2e", 0.2158, 0.25, 0.0113], ["Hg", "4f", 0.3047, 0.5027, 0.6341], ["S", "2e", 0.065, 0.25, 0.6371], ["S", "2e", 0.4563, 0.25, 0.382], ["Br", "2e", 0.7342, 0.25, 0.0504]], "relaxed_in": "r²SCAN+rVV10", "starting_structure": "a calculated one from the Alexandria database"}, "ground_state": {"method": "r²SCAN+rVV10", "program": "dft", "energy_above_hull_meV_per_atom": 84, "magnetic_order": "none"}, "run_times": {"this_property": ["r²SCAN+rVV10 single point with electric field gradients (12 atoms, 96 k-points): 46 s on 4 vCPUs (Intel Xeon)."]}}